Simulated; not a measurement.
{"formula": "CaMoO4", "space_group": "I4_1/a", "property": "a first look at the mean thermal expansion and, from orthorhombic up, each axis's", "method": {"name": "quasi-harmonic phonons in a learned potential, starting from the crystal as relaxed in r²SCAN", "program": "the learned potential PET-OMAD", "settings": {"potential": "PET-OMAD"}, "run_in": "PET-OMAD", "by_quantity": ["bulk modulus: PET-OMAD, Reuss's bound at 300 K, on a structure that the potential relaxed and DFT didn't", "Grüneisen parameter: PET-OMAD, quasi-harmonic to first order, on a structure that the potential relaxed and DFT didn't, at 300 K", "heat capacity: PET-OMAD, quasi-harmonic to first order, at constant pressure, on a structure that the potential relaxed and DFT didn't, at 300 K", "linear thermal expansion: PET-OMAD, quasi-harmonic to first order, on a structure that the potential relaxed and DFT didn't, at 300 K; a mean over directions"], "in_general": "The potential, not DFT, relaxes the crystal, whose phonons are calculated with it pulled and pushed. Grüneisen's relation gives the expansion, at the volume of 0 K. A potential's phonons can change erratically with strain. Which axis expands most is often wrong. The potential gives the forces and stresses. Our own scripts relax the crystal and take its compliance and force constants by finite differences, phonopy interpolates those, and the scripts sum over the modes.", "caveats": ["In our test PET-OMAD ranked the axes rightly for only 11 of 22 crystals. It leaves out electrons, spins, defects, melting and other changes of phase, and any anharmonicity beyond the modes' shift with strain.", "This first-order formula was chosen here over the full quasi-harmonic one because it matched measured expansions better, and this crystal may have been among those compared."]}, "caution": "Some of these results are doubtful; see the notes after them.", "values": {"mean_linear_thermal_expansion_at_300_K_by_a_learned_potential_in_10⁻⁶/K": 16.0, "mean_linear_thermal_expansion_from_300_to_1000_K_by_a_learned_potential_in_10⁻⁶/K": null, "mean_Grüneisen_parameter_at_300_K_by_a_learned_potential": 1.52, "thermal_pressure_coefficient_at_300_K_by_a_learned_potential_in_MPa/K": 3.74, "Reuss_bulk_modulus_at_300_K_by_a_learned_potential_in_GPa": "74.4 (and 81.0 at 0 K without vibrations)", "heat_capacity_at_constant_pressure_at_300_K_by_a_learned_potential_in_J/(K·mol_of_atoms)": 19.5, "thermal_expansion_along_a_at_300_K_by_a_learned_potential_in_10⁻⁶/K": 11.5, "thermal_expansion_along_b_at_300_K_by_a_learned_potential_in_10⁻⁶/K": 11.5, "thermal_expansion_along_c_at_300_K_by_a_learned_potential_in_10⁻⁶/K": 25.2}, "structure": {"origin_choice": 2, "cell": {"a": 5.226, "c": 11.383}, "sites": [["Ca", "4a", 0, 0.25, 0.125], ["Mo", "4b", 0, 0.25, 0.625], ["O", "16f", 0.1506, 0.0075, 0.7097]], "relaxed_in": "r²SCAN", "starting_structure": "a measured one from the Crystallography Open Database"}, "notes_on_the_results": {"notes": ["Thermal expansion, quasi-harmonic to first order, in the learned potential PET-OMAD, which learned PBEsol. The potential itself relaxed the crystal, to 12.76 Å³ per atom, and every value here is for that structure, which DFT didn't relax. The phonons are on a dense mesh, with the crystal pulled and pushed a little. The axes are those of its cell in I4_1/a, with a = 5.20 and c = 11.32 Å. The values along them are very unsure: the length of our pulls alone can part two equivalent directions by 10 × 10⁻⁶/K, as it did when hcp Zr was treated as orthorhombic. In our test PET-OMAD ranked the axes rightly for only 11 of 22 crystals. It leaves out electrons, spins, defects, melting and other changes of phase, and any anharmonicity beyond the modes' shift with strain.", "At 300 K the mean linear coefficient is 16.0 × 10⁻⁶/K: 11.5 across c and 25.2 along c. The mean coefficient is 8.9 at 100 K, 14.2 at 200 K, 16.9 at 400 K, 17.3 at 500 K and 17.8 at 700 K. By 1000 K its length along an axis has changed by over 1.7%, beyond which this first-order theory isn't trusted. At face value, and if the crystal stays solid, it gives an average of 17.5 from 300 to 1000 K, which isn't counted as a result. The modes and the stiffness are kept as at 0 K, so a real crystal's coefficient usually rises further when hot.", "At 300 K the coefficient is the mean Grüneisen parameter, 1.52, times the heat capacity, 2.46 J/(K cm³), over three times the bulk modulus, 77.7 GPa by Reuss's bound, all at the volume that zero-point motion gives at 0 K. The first two multiply to the thermal pressure coefficient, by which the pressure rises at fixed volume: 3.74 MPa/K.", "The lowest third of the modes, at 134 cm⁻¹ on average and with 39% of their kinetic energy on O, have a Grüneisen parameter of 1.78, and add 7.9 × 10⁻⁶/K to the mean coefficient. For the middle third (271 cm⁻¹, 73% on O) those are 1.65 and 6.6, and for the highest (670 cm⁻¹, 88% on O) 0.73 and 1.6.", "If the cell were held, the thermal pressure would grow by 3.48 across c and 4.10 along c, in MPa/K. The compliances that turn that into strain, at the volume of 0 K, are S₁₁ + S₁₂ = 6.22, S₁₃ = −2.49 and S₃₃ = 10.4 per TPa.", "Zero-point motion changes the static crystal's volume by +0.95%, and warming to 300 K by a further +0.93%. That takes the bulk modulus from the static crystal's 81.0 GPa to 74.4. The heat capacity at 300 K is 19.1 J/(K·mol of atoms) at constant volume, and 19.5 at constant pressure."], "on_the_method": {"caveats": ["The phonons are on a dense mesh, with the crystal pulled and pushed a little. The axes are those of its cell in I4_1/a, with a = 5.20 and c = 11.32 Å. The values along them are very unsure: the length of our pulls alone can part two equivalent directions by 10 × 10⁻⁶/K, as it did when hcp Zr was treated as orthorhombic."]}}, "run_times": {"this_calculation": ["The learned potential PET-OMAD, relaxation (12 atoms): 9 s on 4 vCPUs (AMD EPYC).", "The learned potential PET-OMAD, relaxation, and quasi-harmonic phonons in supercells (12-atom unit cell): 94 s on 4 vCPUs (AMD EPYC).", "Together these used 6.9 vCPU-minutes."]}}